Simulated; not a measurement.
{"formula": "MgMn4Cr2O12", "space_group": "C2", "property": "relaxed structure and formation energy", "method": {"name": "r²SCAN+U+rVV10 (U = 1.7 eV on Mn and 1 eV on Cr)", "program": "dft", "known_error": "On oxides and halides with a U in our tests, it missed measured formation enthalpies by 0.03 eV per atom and volumes by 2% on average. Its competing phases and elements may have used any of our builds. Put on one zero, their energies agreed within 0.13 meV per atom in nine of ten, but about one magnetic run in fifty ended in another state."}, "notes": ["A learned potential took the relaxation's first steps, and DFT finished it. No distortion of lower symmetry was looked for, except any that an order of spins or orbitals brings, so the crystal may be unstable against one.", "The hull is built from a list of measured and predicted phases of these elements, in the same method. Most of those were relaxed by a learned potential and then loosely by DFT, which in a few left the potential's cell as it was.", "The energies of the metals with a U, and of O₂, F₂ and Cl₂, each have a shift that is fitted to measured formation enthalpies.", "A label such as Mn1 counts that element's sites, in the structure's order.", "The formation energy is relative to hcp Mg, Mn's fitted energy, Cr's fitted energy and O₂'s fitted energy.", "Our list of phases has no other structure of this formula, so none was compared.", "In our tests on oxides, the gap in r²SCAN with a U missed measured ones by 0.5 eV on average, and was about as often too wide as too narrow.", "r²SCAN+U+rVV10 can choose the wrong magnetic order, or give one to a crystal that really has none."], "caution": "Some of these results are doubtful; see the notes after them.", "values": {"formation_energy_eV_per_atom": -2.043, "energy_above_hull_meV_per_atom": 90, "band_gap_eV": 1.45, "gap_is_direct": false, "least_direct_gap_eV": 1.61, "density_g_per_cm3": 4.42, "volume_Å3_per_atom": 10.69, "magnetic_order": "ferromagnetic", "kind_of_order_is_decided_in_this_method": false, "net_moment_μB_per_formula_unit": 18.0, "dimensions_of_bonding": 2, "is_polar": true, "nearest_neighbours_Å": {"Mn–O": 1.87, "Cr–O": 1.93, "Mg–O": 2.15}, "neighbours": {"Mg": "6 O (2 at 2.15 and 4 at 2.16 Å) [MgO₆ trigonal prism]", "Mn1 and Mn2": "6 O at 1.87 to 2.00 Å [MnO₆ octahedron, angles 81 to 98°]", "Cr": "6 O at 1.93 to 2.05 Å [CrO₆ octahedron, angles 81 to 100°]", "O1, O3 and O6": "2 Mn at 1.92 to 2.00 Å, 1 Cr at 1.98 to 2.05 Å and 1 Mg at 2.15 to 2.16 Å", "O2, O4 and O5": "2 Mn at 1.87 to 1.89 Å and 1 Cr at 1.93 to 1.96 Å"}, "shortest_distances_of_other_pairs_Å": {"Mn–Mn": 2.86, "Mn–Cr": 2.86, "Mg–Mn": 3.01, "Mg–Cr": 3.01}, "lowest_mixture_of_other_formulas": [{"formula": "MnO2", "space_group": "P4_2/mnm", "share_of_atoms": 0.395, "formation_energy_eV_per_atom": -1.849, "structure_is_from": "the Materials Project"}, {"formula": "Mg2Mn3O8", "space_group": "R-3m", "share_of_atoms": 0.342, "formation_energy_eV_per_atom": -2.268, "structure_is_by_analogy": true}, {"formula": "Cr2O3", "space_group": "R-3c", "share_of_atoms": 0.263, "formation_energy_eV_per_atom": -2.386, "structure_is_from": "the Materials Project"}], "energy_above_that_mixture_meV_per_atom": 90}, "structure": {"cell": {"a": 8.642, "b": 4.972, "c": 9.574, "beta": 99.12}, "sites": [["Mg", "2a", 0, 0.0813, 0], ["Mn", "4c", 0.0427, 0.4175, 0.2643], ["Mn", "4c", 0.1248, 0.9147, 0.7358], ["Cr", "4c", 0.2106, 0.9147, 0.2669], ["O", "4c", 0.0192, 0.7597, 0.154], ["O", "4c", 0.1014, 0.5878, 0.6378], ["O", "4c", 0.1337, 0.2393, 0.8465], ["O", "4c", 0.0541, 0.0881, 0.3633], ["O", "4c", 0.2265, 0.5704, 0.3627], ["O", "4c", 0.3174, 0.7499, 0.8461]], "relaxed_in": "r²SCAN+U+rVV10 (U = 1.7 eV on Mn and 1 eV on Cr)", "before_relaxation": {"source": "a calculated one from the Materials Project", "space_group": "C2", "cell": {"a": 8.853, "b": 5.087, "c": 10.144, "beta": 90.57}, "sites": [["Mg", "2a", 0, 0, 0], ["Mn", "4c", 0.084, 0.4152, 0.2508], ["Mn", "4c", 0.0858, 0.9132, 0.7369], ["Cr", "4c", 0.2499, 0.9166, 0.2523], ["O", "4c", 0.0731, 0.7597, 0.1501], ["O", "4c", 0.0773, 0.5803, 0.6525], ["O", "4c", 0.078, 0.2319, 0.8504], ["O", "4c", 0.0819, 0.0915, 0.3483], ["O", "4c", 0.2469, 0.5758, 0.348], ["O", "4c", 0.2496, 0.7597, 0.846]]}}, "notes_on_the_results": {"notes": ["The crystal's relaxation moved far from the starting structure.", "Through its 6 O, Mg shares edges with 4 Mn and 2 Cr, and corners with 4 Mn and 2 Cr. Through its 6 O, each Mn shares edges with 1 Mg, 3 Mn and 3 Cr, and a corner with 1 Mg. Through its 6 O, Cr shares edges with 1 Mg and 6 Mn, and a corner with 1 Mg.", "The strongest bonds, judged by their lengths, form layers, and the shortest contact between those is O–O at 2.91 Å.", "The magnetic order is undecided, since the lowest states are too close to rank with confidence.", "The gap depends on the order: in r²SCAN+U+rVV10 and on the same k-points, another state, with opposed spins and no net moment, has a gap that is 0.08 eV wider.", "Occupations of the d shells' natural orbitals, out of 1 for each spin, with U = 1 eV on Cr and 1.7 eV on Mn: Mn1, majority 0.99 × 3, 0.52 × 2 and minority 0.32, 0.30, 0.12, 0.11 × 2; Mn2, majority 0.99 × 3, 0.52 × 2 and minority 0.32, 0.30, 0.12, 0.11 × 2; Cr, majority 0.97 × 2, 0.96, 0.33, 0.31 and minority 0.25, 0.24, 0.10, 0.09 × 2.", "The band gap is indirect, from a point near k = (0, 0.29, 0) to a point near k = (0, 0.6, 0). Both edges of the gap belong to the majority spin. The least direct gap within one spin lies at a point near k = (0, 0.51, 0). Here k is in the reciprocal axes of the conventional cell."]}, "run_times": {"relaxation_and_ground_state": ["The learned potential PET-OMat, first guess at the structure, which DFT may not use (19 atoms): 8 s on 4 vCPUs (Intel Xeon).", "r²SCAN+U+rVV10 single point, 55 runs (spin-polarised): from 10 s (19 atoms, 50 k-points, light settings) to 33 s (76 atoms, 16 k-points, light settings) on 16 vCPUs (AMD EPYC), summing to 13 min.", "r²SCAN+U+rVV10 single point (19 atoms, 50 k-points, light settings): 17 s on 4 vCPUs (AMD EPYC).", "r²SCAN+U+rVV10 relaxation, 11 runs (spin-polarised): from 13 s (19 atoms, 50 k-points, 2 steps) to 89 s (76 atoms, 12 k-points, 7 steps) on 16 vCPUs (AMD EPYC), summing to 7.5 min.", "r²SCAN+U+rVV10 single point with band energies, 2 runs (19 atoms, 200 k-points, spin-polarised): 50 s (bands at 106 k-points) and 52 s (bands at 81 k-points) on 16 vCPUs (AMD EPYC).", "Together these used 6.1 vCPU-hours."]}}